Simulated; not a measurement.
{"subject": "ZnO with Si on 6.25% of the Zn sites (2.6×10²¹ cm⁻³)", "series": ["Dopants on 6.25% of the Zn sites of ZnO (2.6×10²¹ cm⁻³)", "Si on Zn in ZnO"], "host": {"name": "ZnO", "space_group": "P6_3mc", "conventional_vectors_ang": {"a": [3.235, 0.0, 0.0], "b": [-1.618, 2.802, 0.0], "c": [0.0, 0.0, 5.212]}, "about": "Its lattice was relaxed beforehand in our DFT code, with r²SCAN.", "conduction_edge_at": "Γ", "valence_edge_at": "Γ"}, "cell": {"about": "One neutral dopant in a periodic cell with the undoped lattice, so the dopants form an ordered array, all of them substitutional, with no pairs, clusters or compensating defects. It doesn't show whether so much can be dissolved, or how much of it would be active in a real sample. In particular, one neutral dopant can't form a negative DX centre by taking another's electron.", "formula": "Zn15O16Si", "nearest_dopants_apart_ang": 6.5, "vectors_ang": [[6.471, 0.0, 0.0], [3.235, 5.604, 0.0], [0.0, 0.0, 10.423]]}, "structure": {"method": "r²SCAN in VASP 6.6.1 (our patched build), on a k-mesh of 4×4×4, shifted off Γ, with our own optimiser. PBEsol first relaxed 6 starts with no symmetry in a cell of 72 atoms: the dopant on its site, with its neighbours moved out or in, with a bond broken in either of two ways, and shaken. r²SCAN then relaxed the lowest few there, each with the symmetry that it nearly had, and the best once more with no symmetry and a bond stretched. That search was repeated in a cell of 32 atoms, where free electrons cost more, and its best form, if new, was tried too. The lowest, and up to five others that might be lower at this concentration, were then relaxed in this cell. A form with less symmetry is taken only if it's lower by about 0.03 eV. In r²SCAN, a dopant whose valence differs from the replaced atom's began with a moment, and unless one is given lost it, or was lower without it. A hybrid's own relaxation, which wasn't run, might trap a carrier that this leaves free.", "known_error": "The search can miss a lower form for a dopant with two or more spare electrons. ", "site": "Zn site, beside 4 O", "point_group": "3m", "keeps_the_site's_symmetry": true, "dopant's_move_ang": 0.04, "bonds_ang": ["O 1.652", "O 1.652", "O 1.652", "O 1.662"], "the_replaced_atom's_bonds_ang": ["O 1.971", "O 1.971", "O 1.971", "O 1.978"], "atoms_near_the_dopant_ang": ["Si 0.000 0.000 0.000", "O -1.347 -0.777 -0.559", "O 0.000 1.555 -0.559", "O 1.346 -0.777 -0.559", "O 0.000 0.000 1.662", "Zn -1.658 -0.957 2.574", "Zn 0.000 1.914 2.574", "Zn 1.658 -0.957 2.574"]}, "lattice_strain": {"method": "r²SCAN in VASP 6.6.1 (our patched build): the doped cell's stress, less the undoped cell's and corrected for the plane waves' cutoff and the forces left on its atoms, over the host's stiffness. This is the strain that would free the cell, to first order, averaged over the dopant's orientations. It includes the free carriers' own effect. The bands below are at the undoped lattice, and the gap's further change is the undoped host's under this strain, in r²SCAN.", "known_error": "Against measured lattices, for 17 dopants in Si, Ge, diamond, GaAs, GaSb and two oxides, the median error in the strain over the dopants' density was 0.25 Å³, or 9%, with every sign right, which passed our check. In those oxides, Nb's in SrTiO₃ was 1% too large, and Sn's in In₂O₃ 37% too small. It has no layered host.", "mean_linear_strain_percent": 0.182, "by_axis_percent": {"across c": 0.296, "along c": -0.046}, "linear_strain_over_the_dopants'_density_ang3": 0.69, "gap's_further_change_eV": -0.004}, "bands": {"method": "Each method is a self-consistent run in VASP 6.6.1 (our patched build) on the structure above, with a Gaussian smearing of 0.08 eV and no spin–orbit coupling. Our own script unfolds its orbitals by projecting them on the host's Bloch states. A doped cell's band edge is where most of the weight of the host's edge state has gone, so the dopant's own states may lie in the gap beyond it. Where the dopant splits degenerate states, an edge or valley is the mean of those that fold onto one k-point of the cell. Changes are from the same cell with no dopant, and an edge's own shift is against the mean potential at the cores of the host's atoms beyond the dopant's neighbours. A share on an atom is that of the weight within all the atoms' spheres. Carriers count as free where over half of their orbital (or 35%, if that gives a whole number of them) lies on the host's few states nearest the edge, or nearly all on its nearest dozen, and the edge itself holds some. Two filled orbitals that share one such state evenly count as one. The plane waves reach 430 eV, with the PAW files O_GW, Si_GW and Zn_GW. The undoped host's Fermi surface for that many carriers comes from fine k-meshes of its primitive cell, in the same method, at 0 K, and gives the rigid bands' values. The unfolded band's shift and slope at one pair of k-points then give the values with the dopant, and those with the same carriers in a uniform background in its place. Those points lie away from the array's Bragg planes, on HSE06's surface for the nearest of 0.5, 1, 2 or 3 carriers in the cell. An ordered array also slows an orbital just by mixing in the host's states that it folds nearby, as a random alloy wouldn't. So the slope is divided by that which the same mixture of up to 14 of the nearest would have in the rigid bands. The Fermi level and the edges keep the array's repulsion between those states, except among nearly level ones, whose mean is taken. The optical mass is ne²/ε₀ωp², with ωp unscreened, so a measured plasma edge lies lower by about √ε∞. It has no enhancement by phonons. None of these functionals has the carriers' dynamical screening, which narrows a real doped crystal's gap, and only the hybrid has part of their exchange. The absorption edge is the lowest vertical transition that the carriers don't block, whether or not it's allowed, with no excitons or band tails. The band that holds no carriers is taken to shift as its edge does. The array folds host states near the conduction edge onto each other, and the dopant's self-consistent potential mixes them. The scattering potential is the root-mean-square matrix element between those that first become nearly level, about 1.05 eV from the edge and 0.60 Å⁻¹ apart, times the cell's volume. Where a second band is nearly level at the same wavevector, the mean includes the element with it too, which may be zero by symmetry. In the Born approximation the rate of scattering between them goes as its square. It isn't a mobility, and says nothing of scattering between other states. It's left out where the dopant mixes them strongly with further levels.", "known_error": "The masses missed our check against measured plasma energies: for 10 pairs of host and dopant, HSE06's median error was 32%, and the meta-GGAs' 19 to 34%. In HSE06, Mo in In₂O₃ got no mass, and counts as a miss. P in Ge was within 1%, Sn in In₂O₃ about 10% too light, C in GaAs 45% too heavy, and Nb in SrTiO₃ 65% too light. Two labs' masses for Al in ZnO themselves differ by a factor of 1.8. The rise of the absorption edge, or of the Fermi level over the valence edge, missed our check: for 10 donors in oxides and GaN, HSE06's was always above the measured one, by a median of 0.24 eV, or 82%, and the meta-GGAs' by 0.23 to 0.29 eV. It had the right order in 39 of the 41 pairs of one lab's samples that differ by over 0.05 eV. The gap's narrowing by carriers missed our check: for Si in β-Ga₂O₃ and Zn in GaAs, HSE06 gave only about 12% of that inferred from measurements, and the meta-GGAs about 5%. In our tests on F in ZnO and Al in Si, a cutoff of 620 eV with finer grids moved the meta-GGAs' change of gap, Fermi level and mass by at most 1%. For Al in 54 atoms of Si, a finer k-mesh moved HSE06's by 3%, 1% and under 1%. The array's shape matters. For 147 dopants in two shapes of cell, scaled to one concentration, r²SCAN's change of gap differed by a median of 0.012 eV (28% of it), and for one in ten by over 0.04 eV, or more than its own size. Between two shapes of cell, for 120 donors and acceptors in r²SCAN, the dopant's effect on the Fermi level differed by a median of 0.006 eV (2% of its depth), and for one in ten by over 0.04 eV (9%). Its effect on the mass differed by under 4% of the mass for nine in ten.", "HSE06, a screened hybrid": {"k_mesh": "3×3×3, through Γ", "spin": "It was run without spin.", "outcome": "Each dopant gives 2 free electrons to the host's conduction band, or 5.3×10²¹ cm⁻³.", "undoped_gap_eV": 2.514, "gap_change_eV": -0.627, "conduction_edge": {"shift_eV": -0.693, "weight_kept_percent": 92, "on_the_dopant_percent": 3.1}, "valence_edge": {"shift_eV": -0.066, "weight_kept_percent": 68, "on_the_dopant_percent": 0.1}, "free_electrons": {"with_the_dopant": {"fermi_level_above_the_conduction_edge_eV": 2.497, "fermi_level_above_the_valence_edge_eV": 4.383, "absorption_edge's_rise_eV": 2.227, "optical_mass_in_electron_masses": 0.657, "unscreened_plasma_energy_eV": 3.33}, "undoped_in_a_uniform_background": {"gap_change_eV": -0.489, "fermi_level_above_the_conduction_edge_eV": 2.627, "absorption_edge's_rise_eV": 2.496, "optical_mass_in_electron_masses": 0.631, "unscreened_plasma_energy_eV": 3.4}, "undoped_with_rigid_bands": {"fermi_level_above_the_conduction_edge_eV": 2.43, "absorption_edge's_rise_eV": 2.788, "optical_mass_in_electron_masses": 0.667, "optical_mass_by_axis": {"across c": 0.682, "along c": 0.638}, "unscreened_plasma_energy_eV": 3.31, "states_at_the_fermi_level_per_eV_cm3": 4.8e+21}}, "band_at_the_fermi_surface": {"slope_over_the_undoped_band's": 1.01, "with_only_the_seven_nearest_put_down_to_the_array": 0.99, "with_the_array's_own_slowing": 0.86, "weight_kept_percent": 75, "on_the_dopant_percent": 1.9, "mostly_in_its_shell": "p", "on_the_replaced_atom_when_undoped_percent": 2.6}, "scattering_potential_for_electrons_eV_ang3": 86.0, "notes": ["The dopant's effect on the Fermi level's depth is uncertain. Against the uniform background it's -0.13 eV by the sampled k-points, but -0.21 eV by the two cells' own k-meshes, of a depth of 2.50 eV."]}, "r²SCAN, a meta-GGA": {"k_mesh": "6×6×6, shifted off Γ", "spin": "It was run without spin.", "outcome": "Each dopant gives 2 free electrons to the host's conduction band, or 5.3×10²¹ cm⁻³.", "undoped_gap_eV": 1.232, "gap_change_eV": -0.302, "conduction_edge": {"shift_eV": -0.334, "weight_kept_percent": 93, "on_the_dopant_percent": 2.9}, "valence_edge": {"shift_eV": -0.032, "weight_kept_percent": 67, "on_the_dopant_percent": 0.0, "split_between": [{"shift_eV": -0.691, "weight_percent": 8}, {"shift_eV": -0.032, "weight_percent": 67}]}, "free_electrons": {"with_the_dopant": {"fermi_level_above_the_conduction_edge_eV": 2.295, "fermi_level_above_the_valence_edge_eV": 3.225, "absorption_edge's_rise_eV": 2.336, "optical_mass_in_electron_masses": 0.734, "unscreened_plasma_energy_eV": 3.15}, "undoped_in_a_uniform_background": {"gap_change_eV": -0.115, "fermi_level_above_the_conduction_edge_eV": 2.436, "absorption_edge's_rise_eV": 2.665, "optical_mass_in_electron_masses": 0.705, "unscreened_plasma_energy_eV": 3.22}, "undoped_with_rigid_bands": {"fermi_level_above_the_conduction_edge_eV": 2.4, "absorption_edge's_rise_eV": 2.744, "optical_mass_in_electron_masses": 0.705, "optical_mass_by_axis": {"across c": 0.721, "along c": 0.675}, "unscreened_plasma_energy_eV": 3.22, "states_at_the_fermi_level_per_eV_cm3": 5.1e+21}, "rigid_bands'_change_with_spin_orbit_coupling": {"fermi_level's_depth_eV": 0.001, "optical_mass_percent": 0}}, "band_at_the_fermi_surface": {"slope_over_the_undoped_band's": 0.96, "with_only_the_seven_nearest_put_down_to_the_array": 0.93, "with_the_array's_own_slowing": 0.83, "weight_kept_percent": 75, "on_the_dopant_percent": 1.9, "mostly_in_its_shell": "p", "on_the_replaced_atom_when_undoped_percent": 2.5}, "scattering_potential_for_electrons_eV_ang3": 50.0, "notes": ["The dopant's effect on the Fermi level's depth is uncertain. Against the uniform background it's -0.14 eV by the sampled k-points, but -0.31 eV by the two cells' own k-meshes, of a depth of 2.29 eV."]}, "TASK, a meta-GGA made for band gaps": {"k_mesh": "6×6×6, shifted off Γ", "spin": "It was run without spin.", "outcome": "Each dopant gives 2 free electrons to the host's conduction band, or 5.3×10²¹ cm⁻³.", "undoped_gap_eV": 2.068, "gap_change_eV": -0.433, "conduction_edge": {"shift_eV": -0.481, "weight_kept_percent": 91, "on_the_dopant_percent": 3.1}, "valence_edge": {"shift_eV": -0.048, "weight_kept_percent": 67, "on_the_dopant_percent": 0.0}, "free_electrons": {"with_the_dopant": {"fermi_level_above_the_conduction_edge_eV": 2.264, "fermi_level_above_the_valence_edge_eV": 3.898, "absorption_edge's_rise_eV": 2.185, "optical_mass_in_electron_masses": 0.697, "unscreened_plasma_energy_eV": 3.23}, "undoped_in_a_uniform_background": {"gap_change_eV": -0.279, "fermi_level_above_the_conduction_edge_eV": 2.439, "absorption_edge's_rise_eV": 2.514, "optical_mass_in_electron_masses": 0.664, "unscreened_plasma_energy_eV": 3.31}, "undoped_with_rigid_bands": {"fermi_level_above_the_conduction_edge_eV": 2.375, "absorption_edge's_rise_eV": 2.729, "optical_mass_in_electron_masses": 0.667, "optical_mass_by_axis": {"across c": 0.683, "along c": 0.637}, "unscreened_plasma_energy_eV": 3.31, "states_at_the_fermi_level_per_eV_cm3": 4.8e+21}}, "band_at_the_fermi_surface": {"slope_over_the_undoped_band's": 0.96, "with_only_the_seven_nearest_put_down_to_the_array": 0.92, "with_the_array's_own_slowing": 0.78, "weight_kept_percent": 71, "on_the_dopant_percent": 2.0, "mostly_in_its_shell": "p", "on_the_replaced_atom_when_undoped_percent": 2.6}, "scattering_potential_for_electrons_eV_ang3": 70.0, "notes": ["The dopant's effect on the Fermi level's depth is uncertain. Against the uniform background it's -0.17 eV by the sampled k-points, but -0.40 eV by the two cells' own k-meshes, of a depth of 2.26 eV."]}, "LAK, a meta-GGA made for gaps and bonding": {"k_mesh": "6×6×6, shifted off Γ", "spin": "It was run without spin.", "outcome": "Each dopant gives 2 free electrons to the host's conduction band, or 5.3×10²¹ cm⁻³.", "undoped_gap_eV": 1.464, "gap_change_eV": -0.293, "conduction_edge": {"shift_eV": -0.332, "weight_kept_percent": 92, "on_the_dopant_percent": 3.0}, "valence_edge": {"shift_eV": -0.039, "weight_kept_percent": 67, "on_the_dopant_percent": 0.0, "split_between": [{"shift_eV": -0.694, "weight_percent": 8}, {"shift_eV": -0.039, "weight_percent": 67}]}, "free_electrons": {"with_the_dopant": {"fermi_level_above_the_conduction_edge_eV": 2.26, "fermi_level_above_the_valence_edge_eV": 3.432, "absorption_edge's_rise_eV": 2.31, "optical_mass_in_electron_masses": 0.728, "unscreened_plasma_energy_eV": 3.17}, "undoped_in_a_uniform_background": {"gap_change_eV": -0.065, "fermi_level_above_the_conduction_edge_eV": 2.4, "absorption_edge's_rise_eV": 2.679, "optical_mass_in_electron_masses": 0.695, "unscreened_plasma_energy_eV": 3.24}, "undoped_with_rigid_bands": {"fermi_level_above_the_conduction_edge_eV": 2.376, "absorption_edge's_rise_eV": 2.719, "optical_mass_in_electron_masses": 0.696, "optical_mass_by_axis": {"across c": 0.711, "along c": 0.668}, "unscreened_plasma_energy_eV": 3.24, "states_at_the_fermi_level_per_eV_cm3": 5e+21}}, "band_at_the_fermi_surface": {"slope_over_the_undoped_band's": 0.96, "with_only_the_seven_nearest_put_down_to_the_array": 0.93, "with_the_array's_own_slowing": 0.81, "weight_kept_percent": 74, "on_the_dopant_percent": 2.0, "mostly_in_its_shell": "p", "on_the_replaced_atom_when_undoped_percent": 2.6}, "scattering_potential_for_electrons_eV_ang3": 57.0, "notes": ["The dopant's effect on the Fermi level's depth is uncertain. Against the uniform background it's -0.14 eV by the sampled k-points, but -0.33 eV by the two cells' own k-meshes, of a depth of 2.26 eV."]}, "agreement": "The methods agree on the number of free carriers. At the undoped lattice the gap narrows in HSE06, r²SCAN, TASK and LAK. Against the rigid bands', the optical mass changes by no more than 8% in HSE06, r²SCAN, TASK and LAK."}, "run_times": ["PBEsol relaxation of a doped cell in VASP, 12 runs (32 to 72 atoms): 100 to 1,597 s each on 8 vCPUs (AMD EPYC, Intel Xeon).", "r²SCAN relaxation of a doped cell in VASP, 5 runs (32 to 72 atoms): 1,709 to 2,625 s each on 32 vCPUs (AMD EPYC, Intel Xeon).", "r²SCAN relaxation of a doped cell in VASP, 5 runs (32 atoms): 608 to 2,839 s each on 16 vCPUs (AMD EPYC, Intel Xeon).", "r²SCAN bands of the doped cell in VASP (32 atoms): 767 s on 16 vCPUs (AMD EPYC).", "r²SCAN stress of the doped cell in VASP (32 atoms): 711 s on 16 vCPUs (AMD EPYC).", "r²SCAN stress of the undoped cell in VASP (32 atoms): 1,227 s on 16 vCPUs (AMD EPYC).", "r²SCAN bands of the undoped cell in VASP (32 atoms): 499 s on 16 vCPUs (AMD EPYC).", "r²SCAN bands of the undoped cell with carriers in a uniform background in VASP (32 atoms): 356 s on 16 vCPUs (AMD EPYC).", "TASK bands of the doped cell in VASP (32 atoms): 959 s on 16 vCPUs (AMD EPYC).", "TASK bands of the undoped cell in VASP (32 atoms): 762 s on 16 vCPUs (AMD EPYC).", "TASK bands of the undoped cell with carriers in a uniform background in VASP (32 atoms): 523 s on 16 vCPUs (AMD EPYC).", "LAK bands of the doped cell in VASP (32 atoms): 669 s on 16 vCPUs (AMD EPYC).", "LAK bands of the undoped cell in VASP (32 atoms): 475 s on 16 vCPUs (AMD EPYC).", "LAK bands of the undoped cell with carriers in a uniform background in VASP (32 atoms): 562 s on 16 vCPUs (AMD EPYC).", "HSE06 bands of the doped cell in VASP (32 atoms): 2,769 s on 32 vCPUs (AMD EPYC).", "HSE06 bands of the undoped cell in VASP (32 atoms): 2,318 s on 32 vCPUs (Intel Xeon).", "HSE06 bands of the undoped cell with carriers in a uniform background in VASP (32 atoms): 2,383 s on 32 vCPUs (AMD EPYC)."]}